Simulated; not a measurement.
{"formula": "Rb3PdH5", "space_group": "P4/mbm", "property": "point defect", "of": {"defect": "Pd vacancy"}, "method": {"name": "HSE06 supercell at one k-point, with the atoms held where r²SCAN left them after a search in PBEsol, and corrected for its size", "program": "VASP 6.6.1, with our DFT code for the band gap and the permittivities, and pydefect 0.10.1 for the correction"}, "notes": ["Charges from +4 to −2 were calculated, in a supercell of 54 atoms whose images lie 9.8 Å apart. There, at one mean-value k-point, away from Γ, VASP relaxed 30 defect structures with PBEsol, and then, with r²SCAN, the best at each charge that the defect held. A relaxation stops, often at its first step in the second functional, once it is predicted to gain under 4 meV more in the first or 8 meV in the second, and that gain is counted. One that runs out of steps may have up to 50 meV left. The size correction (after Kumagai and Oba) uses a static permittivity of 7.9 to 8.9 by axis.", "Only the nearest neighbours are listed, so longer bonds may be left out.", "The remaining notes are on the crystal's structure and ground state.", "The gap in r²SCAN is typically 20 to 30% too narrow, by our tests."], "caution": "Some of these results are doubtful; see the notes after them.", "structure": {"cell": {"a": 7.727, "c": 6.024}, "sites": [["Rb", "2a", 0, 0, 0], ["Rb", "4h", 0.1841, 0.6841, 0.5], ["Pd", "2d", 0, 0.5, 0], ["H", "2b", 0, 0, 0.5], ["H", "8k", 0.3922, 0.8922, 0.1911]], "relaxed_in": "r²SCAN", "starting_structure": "a measured one, of the deuterated compound, from the Crystallography Open Database"}, "values": {"host_band_gap_eV": 3.8, "stable_charges": [2, 0, -2], "transition_levels": [{"charges": "+2/0", "above_valence_band_eV": 1.98, "below_conduction_band_eV": 1.82}, {"charges": "0/-2", "above_valence_band_eV": 3.36, "below_conduction_band_eV": 0.45}]}, "ground_state": {"method": "r²SCAN", "program": "our DFT code", "energy_above_hull_meV_per_atom": 0, "magnetic_order": "none"}, "notes_on_the_results": {"notes": ["VASP then ran HSE06 on five of the defect's structures and on the perfect cell, with the atoms held. Those are the states that were stable in r²SCAN or might become so, and the hybrid hasn't tested any other charge. The valence-band top is the perfect cell's highest level, moved by r²SCAN's step from its k-point to the true top, and the gap of 3.8 eV is HSE06's by our DFT code.", "As the Fermi level rises through the gap, the defect's charge goes from +2 to 0, then −2. (+2/0) lies 1.98 eV above the valence-band top and 1.82 eV below the conduction-band bottom. It takes more than one electron at once (negative U), and there the charge +1 lies 0.15 eV higher. (0/−2) lies 3.36 eV above the valence-band top and 0.45 eV below the conduction-band bottom. It takes more than one electron at once (negative U), and there the charge −1 lies 1.66 eV higher.", "Counting from the valence-band top, the study from r²SCAN's energies, in the same gap, has (+2/+1) at 1.88 eV; (+1/0) at 1.93 eV; (0/−2) at 3.35 eV.", "At a charge of −2, its 4 nearest H (at first 1.65 Å away) move about 0.55 Å outwards. At a charge of 0, one H atom nearby moves 2.3 Å, into the empty site, and then has 1 H at 0.83 Å. At a charge of +2, one H atom nearby moves 2.5 Å away from the site, and then has 1 H at 0.83 Å, while 2 other H atoms move 1.5 to 1.8 Å, and 4 atoms have between them formed 2 H–H bonds of 0.76 to 0.83 Å.", "At a charge of +2, HSE06 leaves a force of 0.8 eV/Å, net of any in the perfect cell, on an atom, so that state might gain up to some tenths of an eV by relaxing.", "At a charge of +2 and −2 at least one starting structure didn't settle, or rearranged the whole cell, and is left out. At a charge of 0 or above, the vacancy's holes can bond the anions around it in many ways. So further starting structures brought those anions together, or moved one towards the empty site. The most promising new structures, if any, were also relaxed in r²SCAN, and count where it finds them clearly lower. A still lower one isn't ruled out.", "In the study in r²SCAN, the last electron at a charge of −2 is bound hardly more deeply, if at all, than one that traps itself in the perfect crystal, which gains 0.57 eV with its self-interaction avoided. So it may belong or pass to the host, and that charge may not be stable. In such a compound of Pd, HSE06's gap may be too wide as well as too narrow, and the levels' depths err with it."], "on_the_method": {"known_error": "This sort of defect wasn't checked systematically, but donors' levels deeper than 0.1 eV were 0.3 eV from measured ones on average, and anion vacancies' 0.5 eV."}}, "run_times": {"this_property": ["Our DFT code, r²SCAN single point (18 atoms, 36 k-points): 14 s on 4 vCPUs (Intel Xeon).", "Our DFT code, HSE06 single point with band energies (18 atoms, 3×3×3 k-mesh, bands at 2 k-points): 23 s on 16 vCPUs (AMD EPYC).", "Our DFT code, r²SCAN single point with band energies (18 atoms, 54 k-points, bands at 4 k-points): 17 s on 4 vCPUs (Intel Xeon).", "Our DFT code, r²SCAN DFPT Γ-point phonons, permittivity and Born charges with their ground state (18 atoms, 36 k-points, further k-points of its own for the field's response): 17 s on 16 vCPUs (AMD EPYC).", "pydefect, finite-size charge corrections, 35 runs: 2 to 3 s each on 4 vCPUs, summing to 84 s.", "Its runs, timed or not, include those on the perfect crystal, and the semilocal search for the defect's structures."]}}